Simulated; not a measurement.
{"subject": "Segregation of Ag to the coincidence interface of Cu(111) with Ta-terminated WC-type TaN(0001)", "series": ["Guests at the coincidence interface of Cu(111) with Ta-terminated WC-type TaN(0001), in which the guest changes", "Ag at the interfaces of Cu (fcc), in which the other material or the faces that meet changes"], "method": "Plane-wave PAW r²SCAN, at a cutoff of 510 eV, with no spin–orbit coupling, zero-point energy or entropy. The periodic cell has 147 sites and one guest for every 0.66 nm² of the interface, 8.8 Å from its images. Its size is fixed, and its second interface, whose atoms are held, is 14.7 Å away across the Cu. The learned potential PET-MAD proposed forms at the interface from 19 starts. r²SCAN relaxed 6 of those forms, mostly the likeliest to be lowest. The perfect crystal, in a cell of 108 sites, was searched likewise. The starts had the guest both on sites and in holes, and an atom that it replaces goes to the perfect crystal. A guest beside a vacancy wasn't tried, and a large one may lie lower there. Nor was it tried on the sites of the TaN or inside that, where it may lie lower. Relaxations ran to 0.015 eV/Å, looser than the program's default, on 6 k-points with a Gaussian smearing of 0.25 eV. Each energy is a single point on 33 k-points, at a smearing of 0.15 eV, with a search for lower electronic states, extrapolated to no smearing. In those the program solves a few k-points and interpolates to the rest, which isn't its default, and the search's trials take a coarser mesh. The other cells' meshes are about as dense. The other methods are such single points on r²SCAN's lowest structures, scaled to their own volume of Cu: PBEsol (480 eV, lengths × 0.9964) and RPBE (480 eV, lengths × 1.0269). Neighbours are an element's atoms up to 1.25 times as far as its nearest. A segregation energy is a form's energy less that of the guest's lowest form in the perfect crystal, so a negative one means that the interface binds it. Whether the guest would dissolve or precipitate isn't tested.", "known_errors": "In our tests on 6 cases at interfaces, twice the area moved the lowest segregation energy by 0.04 eV on average (8% of the mean size, and at most 0.11 eV), and the change in the work of separation by 0.07 eV on average (8% of the mean size, and at most 0.18 eV). Harder searches on other potentials found a form over 0.05 eV lower, in the bulk or at the interface, in none of 20 random cases, and on the faces in 4 of 20. None of those tests had a compound wire or SiO2. ", "lab_check": "Too few measurements could be compared to pass or fail our segregation energies at interfaces. Against the only one, a loosely measured enthalpy at Al's interface with Al₂O₃, r²SCAN bound the guest too weakly, by 57% of the measured size.", "clean_interface": {"method": "r²SCAN", "surface_cells_of_wire_and_partner": [4, 3], "angle_between_their_shortest_lattice_vectors_deg": 30.0, "wire_strain_percent": 0, "partner_principal_strains_percent": [-0.6, -0.6], "wire_thickness_A": 14.7, "partner_thickness_A": 11.0, "wire_atoms_in_a_full_layer": 12, "wire_atoms_added_at_the_interface": 0, "wires_outer_layers": [{"atoms": 12, "spacing_from_the_partners_first_layer_A": 2.31}], "pairs_across_the_interface": {"Cu-N": {"shortest_A": 3.84}, "Cu-Ta": {"shortest_A": 2.54, "within_3.62_A": {"pairs_per_nm2": 54.2, "mean_A": 2.9}}}, "work_of_separation_J_m2": 3.86, "work_of_parting_one_layer_within_the_wire_J_m2": 3.1, "found_by": "learned potentials' searches over translations and the number of the wire's atoms, with the lowest forms relaxed in r²SCAN. The orientation and termination were chosen, and the interface was kept sharp."}, "in_the_perfect_crystal": [{"form": "in place of Cu", "r²SCAN": {"site_without_the_guest": {"neighbours": "12 Cu at a mean 2.53 Å", "Voronoi_volume_A3": 11.4}, "guest_to_neighbours_A": {"Cu": [2.59, 2.59, 2.59, 2.59, 2.59, 2.59, 2.59, 2.59, 2.59, 2.59, 2.59, 2.59]}, "guest_Voronoi_volume_A3": 12.3, "largest_move_of_the_host_A": 0.06, "guest_Bader_charge_e": -0.17}}], "at_the_interface": [{"form": "in place of Cu, 3.2 Å from the plane", "such_places_per_nm2": 13.55, "r²SCAN": {"site_without_the_guest": {"neighbours": "12 Cu at a mean 2.53 Å", "Voronoi_volume_A3": 11.5}, "guest_to_neighbours_A": {"Cu": [2.55, 2.55, 2.58, 2.58, 2.59, 2.59, 2.6, 2.61, 2.62, 2.62, 2.63, 2.68]}, "guest_Voronoi_volume_A3": 12.4, "largest_move_of_the_host_A": 0.11, "guest_Bader_charge_e": -0.18, "segregation_energy_eV": -0.02}}, {"form": "in place of Cu, 3.2 Å from the plane (the tightest site)", "such_places_per_nm2": 4.52, "r²SCAN": {"site_without_the_guest": {"neighbours": "12 Cu at a mean 2.53 Å", "Voronoi_volume_A3": 11.5}, "guest_to_neighbours_A": {"Cu": [2.56, 2.56, 2.56, 2.6, 2.61, 2.61, 2.61, 2.61, 2.61, 2.61, 2.61, 2.61]}, "guest_Voronoi_volume_A3": 12.4, "largest_move_of_the_host_A": 0.09, "guest_Bader_charge_e": -0.18, "segregation_energy_eV": -0.01}}, {"form": "in place of Cu, 1.2 Å from the plane (the roomiest site)", "such_places_per_nm2": 13.55, "r²SCAN": {"site_without_the_guest": {"neighbours": "9 Cu at a mean 2.54 Å and 3 Ta at a mean 2.93 Å", "Voronoi_volume_A3": 12.6}, "guest_to_neighbours_A": {"Cu": [2.45, 2.54, 2.59, 2.6, 2.61, 2.63, 2.64, 2.65, 2.73], "Ta": [2.63, 3.15, 3.17]}, "guest_Voronoi_volume_A3": 13.5, "largest_move_of_the_host_A": 0.1, "guest_Bader_charge_e": -0.35, "segregation_energy_eV": 0.1}}, {"form": "in place of Cu, 1.1 Å from the plane", "such_places_per_nm2": 4.52, "r²SCAN": {"site_without_the_guest": {"neighbours": "9 Cu at a mean 2.54 Å and 3 Ta at a mean 2.82 Å", "Voronoi_volume_A3": 12.3}, "guest_to_neighbours_A": {"Cu": [2.46, 2.46, 2.46, 2.6, 2.6, 2.6, 2.72, 2.72, 2.72], "Ta": [2.89, 2.9, 2.91]}, "guest_Voronoi_volume_A3": 13.3, "largest_move_of_the_host_A": 0.14, "guest_Bader_charge_e": -0.41, "segregation_energy_eV": 0.25}}, {"form": "near a site of Cu, whose atom it has pushed into a hole, 1.2 Å from the plane", "such_places_per_nm2": 13.55, "r²SCAN": {"site_without_the_guest": {"neighbours": "9 Cu at a mean 2.54 Å and 3 Ta at a mean 2.93 Å", "Voronoi_volume_A3": 12.6}, "guest_off_that_site_A": 0.82, "guest_to_neighbours_A": {"Cu": [2.39, 2.43, 2.44, 2.47, 2.48, 2.64, 2.7, 2.71, 2.91], "Ta": [2.76, 2.87, 3.38]}, "guest_Voronoi_volume_A3": 13.0, "largest_move_of_the_host_but_for_the_pushed_atom_A": 0.91, "guest_Bader_charge_e": -0.36, "segregation_energy_eV": 1.28}}, {"form": "interstitial, 1.2 Å from the plane", "such_places_per_nm2": 4.52, "r²SCAN": {"nearest_site_of_the_clean_cell_A": 1.47, "guest_to_neighbours_A": {"Cu": [2.39, 2.39, 2.39, 2.6, 2.6, 2.6, 2.61, 2.62, 2.62], "Ta": [2.93, 2.93, 2.93]}, "guest_Voronoi_volume_A3": 12.6, "largest_move_of_the_host_A": 0.95, "guest_Bader_charge_e": -0.39, "segregation_energy_eV": 1.36}}], "lowest_form": {"segregation_energy_eV": {"r²SCAN": -0.02, "PBEsol": -0.03, "RPBE": -0.09}, "agreement": "In RPBE the interface binds the guest. In r²SCAN and PBEsol the value is within 0.05 eV of zero. They span 0.07 eV, or 78% of the largest."}, "cohesion": {"method": "The cell is parted between its two materials by 13 Å of vacuum, with a dipole correction, and relaxed. The change in the work of separation is the guest's energy on the faces less that in its lowest form at the interface (Rice and Wang's measure), so a positive one strengthens it and a negative one embrittles it. This is ideal brittle parting, with no plasticity, and it matters only as far as the guest gathers there. r²SCAN relaxed 3 of the potential's forms on the faces. The two materials stay joined at the cell's second interface.", "lab_check": "This sort missed its lab check, of the sign of a guest's effect on adhesion. With the guest in the lowest form that counted on either face, r²SCAN (in some cases r²SCAN+rVV10) had the right sign in 12 of 13 cases where it lowers a measured adhesion, and in 6 of 11 where it raises one (3 of 11 before we found values on oxides' faces unsound, and stopped counting them). With the guest kept on the wire's face those were 9 of 13 and 9 of 11. Most of the measurements are loose, and a bare face can be far more reactive than a real one.", "doubts": ["Some of these results are doubtful; see the notes after them."], "with_the_guest_on_the_face_of_the_wire": {"form": "in place of Cu, 0.3 Å beyond the outermost plane of the face of Cu", "r²SCAN": {"site_without_the_guest": {"neighbours": "9 Cu at a mean 2.52 Å"}, "guest_off_that_site_A": 0.32, "guest_to_neighbours_A": {"Cu": [2.6, 2.6, 2.6, 2.6, 2.6, 2.6, 2.75, 2.75, 2.75]}, "largest_move_of_the_host_A": 0.07, "guest_Bader_charge_e": -0.13, "change_in_work_function_eV": -0.02, "segregation_energy_eV": -0.58}, "change_in_work_of_separation_eV_per_guest": {"r²SCAN": -0.56, "PBEsol": -0.52, "RPBE": -0.42}, "at_this_coverage": {"r²SCAN": {"J_m2": -0.14, "percent_of_the_clean_work": -3.5}}, "agreement": "The methods agree on the sign. In r²SCAN, PBEsol and RPBE it lowers the work of this parting, which isn't the easiest. They span 0.14 eV, or 25% of the largest."}, "with_the_guest_on_the_face_of_the_other_material": {"form": "added, 2.2 Å beyond the outermost plane of the face of TaN", "r²SCAN": {"guest_to_neighbours_A": {"Ta": [2.79, 2.79, 2.79], "N": [3.66]}, "largest_move_of_the_host_A": 0.04, "guest_Bader_charge_e": -0.37, "change_in_work_function_eV": -0.78, "segregation_energy_eV": -0.91}, "change_in_work_of_separation_eV_per_guest": {"r²SCAN": -0.89, "PBEsol": -0.74}, "at_this_coverage": {"r²SCAN": {"J_m2": -0.21, "percent_of_the_clean_work": -5.6}}}, "notes_on_the_results": {"doubts": ["In r²SCAN, on the faces, the cell without the guest is magnetic, which may be an artefact.", "The clean Cu parts more easily within itself, so this isn't where the joint would break, and its own atoms may also gain by staying on the other face."]}}, "structure": {"about": "The lowest form at the interface, relaxed in r²SCAN, in Å, from the guest outwards. The interface is normal to z.", "cell": [[7.585, 4.379, 0.0], [-7.585, 4.379, 0.0], [0.0, 0.0, 25.724]], "atoms": "Ag 0.00 0.00 0.00; Cu 1.11 -0.80 2.15; Cu -1.27 2.21 -0.01; Cu -2.58 -0.09 -0.02; Cu -1.27 0.70 -2.14; Cu -1.23 -2.28 -0.03; Cu 1.35 2.21 -0.01; Cu 2.59 -0.09 -0.03; Cu 1.33 0.70 -2.13; Cu 1.31 -2.27 -0.01; Cu 0.04 -1.53 -2.13; Cu -1.28 -0.80 2.15; Cu 0.10 1.64 2.12; Cu -2.41 1.27 2.05; Cu 0.04 2.86 -2.09; Cu 2.61 1.26 2.04; Cu -2.49 -1.51 -2.09; Cu 2.56 -1.51 -2.09; Cu 0.08 -3.10 2.04; Cu -2.46 -2.83 2.05; Cu 0.02 4.30 -0.02; Cu -3.73 2.15 -0.02; Cu -2.50 2.88 -2.10; Cu -3.77 0.69 -2.09; Cu 3.81 2.14 -0.02; Cu 2.64 -2.82 2.07; Cu 2.58 2.88 -2.09; Cu 0.04 1.41 -4.17; Cu -1.23 -0.78 -4.17; Cu 3.83 0.69 -2.10; Cu 3.81 -0.77 2.11; Cu 1.31 -0.78 -4.17; Ta -0.37 0.64 4.39; Cu -3.94 -0.79 2.08; Ta -0.37 -2.23 4.39; Ta 2.20 -0.79 4.40; Cu -5.05 -0.01 -0.02; Cu 5.06 -0.02 -0.02; Cu -2.50 1.42 -4.17; Cu 2.58 1.42 -4.17; Cu 0.04 -2.98 -4.16; Ta -2.87 -0.79 4.39; Ta 2.16 2.15 4.38; Cu -1.22 3.59 -4.15; Cu 1.30 3.59 -4.15; Cu -3.75 -0.78 -4.15; Ta -2.89 2.15 4.38; Ta -0.33 3.58 4.39; Cu 3.83 -0.78 -4.16; N 0.49 -0.79 5.86; Cu 0.05 -0.06 -6.22; N -2.05 0.67 5.85; N 0.48 2.12 5.85; Ta 4.69 0.64 4.38; Cu 6.16 -0.75 2.09; N -2.05 -2.26 5.85; N 3.01 0.67 5.86; Cu -6.30 0.67 -2.09; Cu -6.28 -0.73 2.11; Cu -5.03 1.41 -4.15; Cu -1.22 2.14 -6.22; Cu -2.48 -0.05 -6.22; Cu 1.30 2.13 -6.22; Cu 6.35 0.67 -2.09; Cu -1.23 -2.25 -6.22; Cu 5.10 1.41 -4.15; Cu 2.58 -0.05 -6.22; Cu 1.31 -2.24 -6.22; N 0.48 -3.71 5.85; N 3.01 -2.26 5.86; Ta -5.43 0.64 4.39; Ta -0.36 0.67 7.28; N -4.57 -0.79 5.85; Cu -3.76 2.14 -6.22; Cu 0.05 4.33 -6.22; Cu 3.84 2.14 -6.22; Ta -0.36 -2.25 7.28; Ta 2.17 -0.79 7.28; Ta -2.89 -0.79 7.28; Ta 2.17 2.13 7.28; Cu -5.01 -0.06 -6.21; Cu 5.11 -0.06 -6.21; N 5.55 -0.79 5.85; Ta -2.89 2.13 7.28; Ta -0.36 3.59 7.28; Cu -1.17 0.67 -8.28; Cu 1.32 0.67 -8.28; Cu 0.03 -1.55 -8.28; Ta 4.70 0.67 7.28; Cu -2.49 -1.48 -8.28; Cu 0.04 2.90 -8.28; N 0.48 -0.79 8.72; Cu 2.56 -1.48 -8.28; N -2.05 0.67 8.72; N 0.48 2.13 8.72; Ta -5.41 0.67 7.28; Cu -2.50 2.83 -8.28; Cu 2.55 2.83 -8.27; Cu -3.74 0.67 -8.28; Cu 3.89 0.67 -8.28; N -2.05 -2.25 8.72; N 3.01 0.67 8.72; N 0.48 -3.71 8.72; N 3.01 -2.25 8.72; N -4.57 -0.79 8.72; Ta -0.36 0.67 10.17; N 5.54 -0.79 8.72; Cu -6.23 0.67 -8.27; Ta -0.36 -2.25 10.17; Ta 2.17 -0.79 10.17; Cu 1.15 -0.79 -10.35; Cu 0.15 1.55 -10.35; Cu 6.37 0.67 -8.28; Cu -1.21 -0.79 -10.39; Ta -2.89 -0.79 10.17; Ta 2.17 2.13 10.17; Cu -2.39 1.25 -10.35; Cu 2.67 1.25 -10.35; Ta -2.89 2.13 10.17; Ta -0.36 3.59 10.17; Cu 0.14 -3.13 -10.35; Cu -2.38 -2.83 -10.35; Cu 2.68 -2.83 -10.35; Cu 1.32 3.59 -10.39; Cu -3.91 -0.79 -10.35; Cu 3.85 -0.79 -10.39; Ta 4.70 0.67 10.17; Ta -5.42 0.67 10.17; N 0.49 -0.79 11.59; N -2.05 0.67 11.59; N 0.48 2.12 11.59; N -2.05 -2.26 11.59; N 3.01 0.67 11.59; Cu 6.21 -0.79 -10.35; N 0.48 -3.71 11.59; N 3.01 -2.26 11.59; N -4.57 -0.79 11.59; Ta -0.37 0.64 -12.66; Ta -0.38 -2.23 -12.66; Ta 2.19 -0.79 -12.66; N 5.54 -0.79 11.59; Ta -2.87 -0.79 -12.66; Ta 2.15 2.15 -12.66; Ta -0.34 3.59 -12.66; Ta -2.90 2.15 -12.66; Ta 4.68 0.65 -12.66; Ta -5.43 0.65 -12.66"}, "run_times": ["relaxations with the learned potential PET-MAD, which propose the guest's sites, 3 runs (108 to 147 atoms): 132 to 359 s each on 16 vCPUs (AMD EPYC).", "r²SCAN relaxation, 4 runs (108 to 109 atoms): 95 to 776 s each on 8 vCPUs (AMD EPYC, Intel Xeon).", "r²SCAN single point, with a search for lower electronic states, in the DFT code, 11 runs (108 to 148 atoms): 36 to 220 s each on one H200.", "r²SCAN single point, with a search for lower electronic states, in the DFT code (108 atoms): 894 s on 16 vCPUs (AMD EPYC).", "PBEsol stresses of the perfect crystal, for its lattice, in the DFT code (1 atoms): 4 s on 16 vCPUs (AMD EPYC).", "PBEsol single point, with a search for lower electronic states, in the DFT code, 2 runs (108 to 147 atoms): 367 to 542 s each on 16 vCPUs (AMD EPYC).", "PBEsol single point, with a search for lower electronic states, in the DFT code, 5 runs (108 to 147 atoms): 22 to 85 s each on one H200.", "RPBE stresses of the perfect crystal, for its lattice, in the DFT code (1 atoms): 5 s on 16 vCPUs (AMD EPYC).", "RPBE single point, with a search for lower electronic states, in the DFT code, 2 runs (108 to 147 atoms): 416 to 888 s each on 16 vCPUs (AMD EPYC).", "RPBE single point, with a search for lower electronic states, in the DFT code (108 atoms): 30 s on one H100.", "r²SCAN relaxation, in which at least one calculation stopped for want of memory, 10 runs: 493 to 3,234 s each on 8 vCPUs (AMD EPYC, Intel Xeon).", "r²SCAN relaxation, 11 runs (147 to 148 atoms): 311 to 849 s each on 16 vCPUs (AMD EPYC, Intel Xeon).", "r²SCAN relaxation, 4 runs (147 atoms): 15 to 26 s each on one H200.", "RPBE single point, with a search for lower electronic states, in the DFT code, 4 runs (147 atoms): 37 to 104 s each on one H200.", "r²SCAN single point, with a search for lower electronic states, in the DFT code, in which at least one calculation stopped for want of memory (147 atoms): 4,611 s on 16 vCPUs (AMD EPYC).", "r²SCAN single point, with a search for lower electronic states, in the DFT code (148 atoms): 5,443 s on 32 vCPUs (Intel Xeon).", "PBEsol single point, with a search for lower electronic states, in the DFT code (148 atoms): 3,375 s on 32 vCPUs (Intel Xeon).", "RPBE single point, with a search for lower electronic states, in the DFT code (148 atoms): 2,061 s on 32 vCPUs (Intel Xeon)."]}